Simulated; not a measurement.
{"formula": "Y3OsO7", "space_group": "C222_1", "property": "altermagnetism and spin splitting", "method": {"name": "r²SCAN", "program": "dft", "known_error": "Its classing of a given order agreed with a second analysis for all 137 antiferromagnets in our tests, and r²SCAN overstated the largest splitting by 40% in the one metal that we set against photoemission (Yang et al., arXiv:2405.12575)."}, "notes": ["These values belong to the calculated collinear order, which may well not be the real one, and another order would have others.", "A mean splitting is over a k-mesh with points where symmetry allows no splitting, which in our tests made it typically 5% too low, and can hide most of a small one.", "The search can miss an order that alternates from cell to cell, which would be no altermagnet. In our tests on 166 altermagnets that such a search had put below all other sorts of order, a missed one cut that lead by over 25% in a quarter of them, and lay below the altermagnet in two.", "The remaining notes are on the crystal's structure and ground state.", "With spin–orbit coupling a gap in r²SCAN is usually too narrow, so it needn't be nearer the real one than the gap without.", "The magnetic orders were compared without spin–orbit coupling, which is strong on Os, and can change which is lowest.", "r²SCAN can choose the wrong magnetic order, or give one to a crystal that really has none."], "caution": "The crystal's structure or ground state is in some doubt; see the notes after the results.", "values": {"is_altermagnet": true, "largest_spin_moment_within_a_sphere_μB": 1.36, "wave_type": "d", "mean_splitting_in_the_top_1_eV_of_filled_states_eV": 0.016, "mean_splitting_in_the_bottom_1_eV_of_empty_states_eV": 0.009, "largest_splitting_in_those_filled_states_eV": 0.105, "is_clearly_below_other_sorts_of_order": null, "best_other_order_less_best_altermagnet_meV_per_magnetic_atom": 0.5}, "structure": {"cell": {"a": 7.415, "b": 10.441, "c": 7.374}, "sites": [["Y", "4a", 0.0039, 0, 0], ["Y", "8c", 0.2339, 0.2665, 0.7507], ["Os", "4a", 0.5, 0, 0], ["O", "4b", 0, 0.1306, 0.25], ["O", "4b", 0, 0.5655, 0.25], ["O", "4b", 0, 0.8623, 0.25], ["O", "8c", 0.195, 0.3762, 0.0291], ["O", "8c", 0.1974, 0.3767, 0.4723]], "relaxed_in": "r²SCAN", "starting_structure": "a calculated one from the Alexandria database"}, "ground_state": {"method": "r²SCAN", "program": "dft", "energy_above_hull_meV_per_atom": 0, "magnetic_order": "antiferromagnetic"}, "notes_on_the_results": {"notes": ["In the calculated order, spins are opposed in all of the Os–Os pairs at 3.69 Å. The real crystal's pattern can be another.", "It is an altermagnet, of d-wave type. No translation or inversion takes one spin's atoms to the other's, but a twofold rotation does. So the two spins' bands are split, with a sign that changes across two surfaces through Γ. Of the orders that were searched, the best that isn't an altermagnet lies 0.6 meV per Os higher. That compares the best order of each sort on the structure and k-points of the search's rougher runs, and so leaves out what each gains by relaxing. Some planes of its magnetic atoms lie 6.0 Å apart, and with the spins reversed in every other period across those it would be no altermagnet. With no atom moved, that order lies 0.5 meV per Os higher. The energy that is given for the best other order counts that one too.", "The splittings leave out spin–orbit coupling, and are between each band and the same band of the other spin at its k-point. The largest splitting found in the top 1 eV of the filled states is 0.10 eV, between −0.35 and −0.25 eV from the valence top, at a point near k = (0.25, 0.67, 0.25). Bands are paired in order of energy, which understates a splitting where they cross. Here k is in the reciprocal axes of the conventional cell. Spin–orbit coupling can quench or turn the moments of Os, so the real order is unsure.", "The remaining notes are on the crystal's structure and ground state.", "The crystal's structure is within 0.1 Å of space group Cmcm.", "Without a U, the gap in r²SCAN of a compound with moments on an open d shell can be several times too narrow."]}, "run_times": {"this_property": ["r²SCAN single point, 2 runs (spin-polarised): 25 s (22 atoms, 48 k-points) and 45 s (44 atoms, 24 k-points) on 16 vCPUs (AMD EPYC)."]}}